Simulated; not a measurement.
{"formula": "MgMo3S4", "space_group": "P-1", "property": "band gap", "method": {"name": "HSE06, without phonons or spin–orbit coupling, but for the values that name the coupling", "program": "dft", "known_error": "In our tests on 150 semiconductors to which it gave 1 to 4 eV, HSE06 missed the measured gap by 0.3 eV on average, and was up to about 1 eV too narrow in ionic ones."}, "notes": ["HSE06's band edges were sought on its k-mesh, at points where the ground state's bands lie at or near their edges, and where its own levels pointed to a narrower gap. So a place that symmetry doesn't fix is usually taken from those bands, and is only rough.", "Coordinates of k are in the reciprocal axes of the conventional cell."], "structure": {"cell": {"a": 6.571, "b": 6.627, "c": 6.691, "alpha": 100.07, "beta": 90.94, "gamma": 98.09}, "sites": [["Mg", "2i", 0.0167, 0.209, 0.3973], ["Mo", "2i", 0.2306, 0.4043, 0.0438], ["Mo", "2i", 0.4164, 0.5313, 0.7359], ["Mo", "2i", 0.4589, 0.7718, 0.1039], ["S", "2i", 0.1441, 0.7061, 0.902], ["S", "2i", 0.2028, 0.1731, 0.7101], ["S", "2i", 0.2688, 0.6232, 0.3872], ["S", "2i", 0.364, 0.1384, 0.2106]], "relaxed_in": "r²SCAN", "starting_structure": "a calculated one from the Alexandria database"}, "values": {"band_gap_eV": 1.89, "gap_type": "indirect", "valence_top_at": "near k = (0.27, 0.1, 0.17)", "conduction_bottom_at": "near k = (0.15, −0.23, 0.53)", "least_direct_gap_eV": 2.01, "least_direct_gap_at": "near k = (−0.12, 0.2, 0.43)", "band_gap_with_spin_orbit_eV": 1.89}, "ground_state": {"method": "r²SCAN", "program": "dft", "energy_above_hull_meV_per_atom": 0, "band_gap_eV": 1.34, "magnetic_order": "none"}, "notes_on_the_results": {"notes": ["Spin–orbit coupling doesn't change the gap in r²SCAN on this structure, and so is taken not to change HSE06's."]}, "run_times": {"this_property": ["HSE06 single point with band energies (16 atoms, 60 k-points, bands at 15 k-points): 47 s on 16 vCPUs (AMD EPYC).", "r²SCAN+SOC single point with band energies (16 atoms, 36 k-points, with a search for the band edges over many further k-points): 19 s on 16 vCPUs (AMD EPYC).", "Together these used 18 vCPU-minutes.", "Of these, the runs added for a study of the band edges with spin–orbit coupling (methods run: r²SCAN+SOC) used 5.1 vCPU-minutes.", "A calculation may also rest on runs that weren't added for it."]}}